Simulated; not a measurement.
{"formula": "Pd6Ag2Au", "space_group": "Fmmm", "property": "optical response and colour of a metal", "method": {"name": "r²SCAN", "program": "dft", "known_error": "In our tests on 21 metals, its reflectance near 633 nm missed the measured one by 4 percentage points in the median, but by 19 to 28 in copper, TiN and AuAl₂, and in an earlier test by 38 in VN."}, "notes": ["The spectrum is that of independent particles, without local fields or spin–orbit coupling. The free electrons' damping isn't calculated, but taken as 0.1 eV. The transitions between bands are smeared by 0.1 eV, and their lifetimes, which would smooth peaks and dips, are left out.", "A reflectance is a flat surface's at normal incidence, and the colour is that of its mirror reflection in daylight. They and ε are means over polarisations. The film is free-standing and has that mean ε, and the sunlight is AM1.5G. The sphere is far smaller than the wavelength, and a value for a range is a mean over photon energy.", "r²SCAN puts the filled d bands of Ag too high, so any transitions from them begin too low, in a true metal by some tenths of an eV.", "The lowest plasmon is taken as the first energy at which ε₁ rises through zero with an ε₂ under 2, or under 5 if that zero is sharp. The strongest peak of energy loss can lie far higher. Over 8 eV ε₁ often grazes zero, so the plasmon can be many eV wide, and another zero could have counted. Its energy hasn't been tested against measurement."], "values": {"unscreened_plasma_energy_of_free_electrons_eV": 5.39, "least_unscreened_plasma_energy_over_polarisations_eV": 5.03, "polarisation_of_plasmon_and_onset": "along a", "lowest_plasmon_eV": 22.51, "interband_onset_eV": null, "reflectance_percent": {"450 nm": 56, "550 nm": 63, "633 nm": 66, "650 nm": 66}, "permittivity_at_633_nm": {"ε1": -11, "ε2": 17}, "interband_ε2": {"0.5 eV": 65, "0.75 eV": 50, "1 eV": 37, "1.25 eV": 28, "1.5 eV": 24, "2 eV": 16, "3 eV": 9.9, "5 eV": 4.9}, "plasmonic_quality_−ε1/ε2_at_633_nm": 0.61, "colour_CIELAB": {"L*": 83, "a*": 0, "b*": 6, "C*": 6}, "sunlight_absorbed_by_an_opaque_piece_percent": 32, "daylight_through_a_10_nm_film_percent": 27, "width_of_hyperbolic_range_eV": 0.0, "absorption_of_a_small_sphere_in_water_um2_per_um3": {"400 to 700 nm": 20, "700 to 1350 nm": 4.2}, "mean_interband_ε2_from_800_to_2500_nm": 39}, "structure": {"cell": {"a": 3.948, "b": 11.844, "c": 12.063}, "sites": [["Pd", "8i", 0, 0, 0.3309], ["Pd", "16m", 0, 0.1668, 0.1694], ["Ag", "8h", 0, 0.3326, 0], ["Au", "4a", 0, 0, 0]], "relaxed_in": "r²SCAN", "starting_structure": "a calculated one from the Alexandria database"}, "ground_state": {"method": "r²SCAN", "program": "dft", "energy_above_hull_meV_per_atom": 12, "magnetic_order": "none"}, "notes_on_the_results": {"notes": ["The free electrons' plasma energy is 5.39 eV (5.7 along a, 5.5 along b and 5.0 along c). The plasmon is given for light polarised along a, where the crystal conducts best. That polarisation's ε₁ first rises through zero at 7.16 eV, but with an ε₂ of 2.3 that is too damped to count as a plasmon. With such a loss a zero counts only if its width is under a fifth of its energy, and this one's width is 4.72 eV. The lowest zero that is sharp, or has little loss, is the plasmon at 22.51 eV.", "For light polarised along a, the ε₂ of the transitions between bands is already over 1 at 0.3 eV, the lowest energy that is looked at, so no onset is given. A clear window, in which it stays under 1 just above the plasmon, is looked for only where the plasmon lies under 5 eV.", "At 633 nm, depending on the polarisation, it reflects 67% along a, 66% along b and 64% along c, a contrast of 2 points by the unrounded values.", "The absorption of a small sphere of it in water has no strong, clear peak between 0.5 and 5 eV, but rises to 101 μm² per μm³ by 5 eV. The sphere's plasmon needs ε₁ near −3.5 and a small ε₂."]}, "run_times": {"this_property": ["r²SCAN single point with independent-particle optics (9 atoms, 648 k-points, 159 bands, k·p interpolation between the k-points): 3.9 min on 4 vCPUs (AMD EPYC)."]}}